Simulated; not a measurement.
{"property": "capture of carriers at a defect's level", "host": "bixbyite Sc₂O₃", "formula": "Sc2O3", "space_group": "Ia-3", "defect": "a vacancy of O", "symbol": "v_O", "level": "(+1/0)", "series": ["Capture at the levels of v_O in bixbyite Sc₂O₃", "Capture at the (+1/0) level of v_O in bixbyite Sc₂O₃, alone and with a neighbouring defect", "Capture at the (+1/0) level of defects on a site of O in bixbyite Sc₂O₃", "Capture at the (+1/0) level of a vacancy on an anion's site, in several hosts"], "method": "Every value is calculated by DFT, and not measured, in our plane-wave PAW DFT code. Each is under its method's name: the screened hybrid HSE06; DD-r²SCAN, which is r²SCAN with a share of 1/ε∞ = 0.235 of unscreened exact exchange; the middle-range hybrid HISS; or plain r²SCAN, whose gap is too narrow. The cell has 160 sites, on r²SCAN's lattice, with one mean-value k-point and smooth cutoffs centred on 510 eV (HSE06 and HISS) and 540 eV (DD-r²SCAN and r²SCAN). Each charge's start came from a search of many sites, shapes and spins in r²SCAN and HSE06, on an earlier build. HSE06 relaxed those starts. To find two states that a downhill path joins, one charge's structure is then given the other charge and relaxed. Each method relaxed both states at those spins, and followed each along the line through the minima, with closed shells kept unpolarised. Lower electronic states were searched for at both minima's structures, and not at the other points. The points take a looser SCF tolerance than the default, which moved a test's energy by under 0.2 meV. Where the carrier leaves its orbital on the defect, the difference of the two curves is extended as a straight line. Levels have Kumagai and Oba's correction (Phys. Rev. B 89, 195205), and count from that method's own band edges. The ions beyond the cell are added, as a second vibration that a point charge displaces, to the relaxation energies, Huang–Rhys factors, light, barriers and cross-sections. Cross-sections follow Alkauskas, Yan and Van de Walle (Phys. Rev. B 90, 075202), on each method's anharmonic curves. All take HSE06's electron–phonon coupling with the bands within 26 meV of the edge, uncorrected for the cell's charge, and a point charge's Sommerfeld factor at HSE06's harmonic mean mass. That analysis is by our own code. There is no spin–orbit coupling, dispersion term, vibrational entropy or narrowing of the gap by vibrations.", "lab_check": {"result": "This kind missed most of the marks that were set before it was compared with measurements. Only its levels passed. The figures are HSE06's, mostly for Si, Ge and GaN, and no gate oxide or silicon nitride was checked.", "levels": "Passed in HSE06 and DD-r²SCAN, and missed in the other two. 55 of 57 were found, and missed by 0.13 eV on average (10% of the gap), and by up to 0.67. DD-r²SCAN's missed by 0.13, HISS's by 0.18 and r²SCAN's by 0.28. Differences within a host missed by 0.14 eV, which is 90% of their mean size, though those over 0.2 eV had the right sign in 93% of pairs. The only three in oxides (Ga₂O₃ and ZnO) were all about 0.4 eV too shallow (34 to 71% of their depth). HSE06's gaps of GaN and AlN are 8% too narrow, and the other hybrids' 5 to 16% too wide. Oxides' gaps may be further off.", "relaxation_energies": "Missed. 20 were too large by 0.17 eV on average (53% of the measured mean), as an offset and not a factor, and the other hybrids' were larger still. In GaN about 0.07 eV of that comes from how the measured ones are defined. Changes within a host were good to 28%, and those over 0.1 eV had the right sign in 96% of pairs. Ten phonon energies were 37% too low, largely as they leave out the ions beyond the cell.", "light": "Missed. All 16 energies were too low, by 0.45 eV on average (17%; DD-r²SCAN's missed by 12% and HISS's by 11%) and by up to 1.3 in ZnO, though changes over 0.2 eV within a host all had the right sign. Ten widths in GaN were within 11% on average, but their order was unreliable.", "cross_sections": "Missed badly. 30 of 44 got a value. The 16 that release under three times their relaxation energy were off by a median factor of 10, and by up to 10⁵. The other 14 were off by a median factor of about 6,000, and by up to 10¹⁰ or more, nearly all too low, as were all 7 at attractive centres.", "barriers": "Missed. The cross-sections' own had a value for only 11, which missed by 0.02 eV on average, or as much as their size. Of the 16 classical barriers on the curves, 8 were under 0.1 eV, and the rest were 0.12 to 2.3 eV. So a high barrier or a small cross-section here doesn't show that the real capture is slow."}, "known_error": "A random sample, of 69 levels of 25 defects, was repeated in HSE06 in a cell about twice as large, at one k-point. In gaps over 2 eV the levels moved by 0.3% of the gap on average, the relaxation energies by 1.5% of their mean and the barriers by 5% of theirs. In narrower gaps those were 1.3%, 7% and 27%, the last mostly in a few cases. Cross-sections typically moved under twofold, but at worst by over 10⁵ (in Ge). By the later, fuller set of those repeats, about one in nine distances between the minima, and one in seven Huang–Rhys factors, moved by 10% or more. Searching 26 crossings in all coordinates changed their barriers by about 20% of their mean, and lowered 5 by over 0.1 eV. In a small cell, VASP's HSE06 repeated 172 sums of the two relaxation energies to 0.3% of their mean in the wider gaps, and to 0.5% in the narrower. In one more it ended in another electronic state, and was 55% higher. A barrier that rests on an extended curve is rough. Searching 61 defects again, with three times the random moves, found a lower state at 7 of their 183 stable charges (4%).", "definitions": "Q is the mass-weighted distance along the straight line from the higher charge's minimum (x = 0) to the lower's (x = 1). A charge's relaxation energy is its energy at the other's structure above its own minimum. Its phonon energy is from the cell's curvature along Q about that minimum, and its Huang–Rhys factor counts the phonons in its relaxation. A barrier on the curves is the least classical energy at which the two states meet, with the carrier at its band's edge. Tunnelling or a crossing off the line can make a real activation energy far lower, and a repulsive centre's field adds to it. Marcus's is (released − λ)²/4λ, for the mean relaxation energy λ, where the two are within twofold. A capture is inverted if it releases more than the final charge's relaxation energy. Light's energies are vertical ones, between the level and that band's edge. They're given where they lie in the gap and both charges keep the carrier on the defect, and don't show that it glows. A width is at half height, for a Gaussian. It takes one vibration along the line for all those in the cell, and so is narrower than they would give wherever soft and stiff ones both take part. A cross-section is for direct capture by many phonons alone, into one final structure, and is the coefficient over √(3kT/m), with the density-of-states mass. It leaves out capture through excited or hydrogen-like states, other vibrations, Auger capture and light, so a real one can be far larger. The carrier is taken to be in its band, though many oxides trap holes by themselves. A host's atom between the sites, with an empty site beside it, has sometimes just swung aside by about 1 Å, with its bonds whole. A small v is a vacancy.", "band_gap_eV": {"HSE06": 5.71, "DD-r²SCAN": 6.71, "HISS": 6.65, "r²SCAN": 4.44}, "level_above_valence_band_eV": {"HSE06": 4.22, "DD-r²SCAN": 4.81, "HISS": 4.87, "r²SCAN": 3.48}, "distance_between_the_minima_u½Å": {"HSE06": 1.48, "DD-r²SCAN": 1.47, "HISS": 1.5, "r²SCAN": 1.4}, "longest_move_of_an_atom_Å": {"HSE06": 0.1, "DD-r²SCAN": 0.1, "HISS": 0.1, "r²SCAN": 0.1}, "part_of_each_relaxation_energy_from_ions_beyond_the_cell_eV": 0.29, "states": [{"charge": 1, "net_spin_μB": 1, "structure_in_HSE06": "A 4-fold site of O is empty.", "relaxation_energy_eV": {"HSE06": 0.89, "DD-r²SCAN": 0.9, "HISS": 0.95, "r²SCAN": 0.8}, "phonon_energy_meV": {"HSE06": 48, "DD-r²SCAN": 49, "HISS": 50, "r²SCAN": 47}, "Huang_Rhys_factor": {"HSE06": 16.0, "DD-r²SCAN": 16.0, "HISS": 17.0, "r²SCAN": 14.0}}, {"charge": 0, "net_spin_μB": 0, "structure_in_HSE06": "A 4-fold site of O is empty.", "relaxation_energy_eV": {"HSE06": 0.85, "DD-r²SCAN": 0.87, "HISS": 0.91, "r²SCAN": 0.75}, "phonon_energy_meV": {"HSE06": 47, "DD-r²SCAN": 48, "HISS": 49, "r²SCAN": 45}, "Huang_Rhys_factor": {"HSE06": 15.0, "DD-r²SCAN": 15.0, "HISS": 16.0, "r²SCAN": 13.0}}], "electron_capture": {"reaction": "v_O(+1) + e⁻ → v_O(0)", "centre": "attractive", "energy_released_eV": {"HSE06": 1.49, "DD-r²SCAN": 1.9, "HISS": 1.78, "r²SCAN": 0.96}, "barrier_on_the_curves_eV": {"r²SCAN": 0.02}, "Marcus's_barrier_eV": {"HSE06": 0.11, "DD-r²SCAN": 0.29, "HISS": 0.2, "r²SCAN": 0.01}, "emitted_light_eV": {"HSE06": 0.64, "DD-r²SCAN": 1.03, "HISS": 0.88, "r²SCAN": 0.21}, "its_width_at_0_K_eV": {"DD-r²SCAN": 0.53, "HISS": 0.54}, "absorbed_light_that_frees_the_carrier_eV": {"HSE06": 2.38, "DD-r²SCAN": 2.81, "HISS": 2.73, "r²SCAN": 1.76}, "doubts_on_the_cross_section": "An attractive centre often captures much faster through its hydrogen-like states.", "direct_multiphonon_cross_section_at_300_K_cm²": {"HSE06": 1e-15, "DD-r²SCAN": 2.2e-17, "HISS": 1.5e-16, "r²SCAN": 1.1e-14}, "its_range_among_the_hybrids_in_decades": 1.7, "in_HSE06": {"coupling_eV_per_u½Å": 0.015, "coupling_taken_at": "v_O(0)", "Sommerfeld_factor_at_300_K": 11.0, "coefficient_at_300_K_cm³_per_s": 1.1e-08, "cross_section_cm²": {"150 K": 1.4e-15, "450 K": 1e-15}, "its_activation_energy_near_300_K_eV": 0.0}}, "hole_capture": {"reaction": "v_O(0) + h⁺ → v_O(+1)", "centre": "neutral", "energy_released_eV": {"HSE06": 4.22, "DD-r²SCAN": 4.81, "HISS": 4.87, "r²SCAN": 3.48}, "barrier_on_the_curves_eV": {"HSE06": "over 2.5", "DD-r²SCAN": "over 2.5", "HISS": "over 2.5"}, "Marcus's_barrier_eV": {"HSE06": "over 2.5", "DD-r²SCAN": "over 2.5", "HISS": "over 2.5", "r²SCAN": 2.36}, "emitted_light_eV": {"HSE06": 3.33, "DD-r²SCAN": 3.91, "HISS": 3.92, "r²SCAN": 2.68}, "its_width_at_0_K_eV": {"HSE06": 0.55, "DD-r²SCAN": 0.56, "HISS": 0.57, "r²SCAN": 0.53}, "absorbed_light_that_frees_the_carrier_eV": {"HSE06": 5.07, "DD-r²SCAN": 5.68, "HISS": 5.78, "r²SCAN": 4.23}, "doubts_on_the_cross_section": "In HSE06 the capture releases over three times its relaxation energy, where one vibration gives far too little, and other routes usually take over.", "direct_multiphonon_cross_section_at_300_K_cm²": {"HSE06": "under 1e-24", "DD-r²SCAN": "under 1e-24", "HISS": "under 1e-24", "r²SCAN": "under 1e-24"}, "in_HSE06": {"coupling_eV_per_u½Å": 0.0088, "coupling_taken_at": "v_O(+1)", "Sommerfeld_factor_at_300_K": 1.0}}, "agreement_between_methods": {"the_level_lies": {"in the gap's upper half": "HSE06, DD-r²SCAN, HISS and r²SCAN"}, "the_lower_barrier_on_the_curves_is": {"the electron's": "HSE06, DD-r²SCAN, HISS and r²SCAN"}, "the_electron's_capture_is": {"inverted": "HSE06, DD-r²SCAN, HISS and r²SCAN"}, "the_hole's_capture_is": {"inverted": "HSE06, DD-r²SCAN, HISS and r²SCAN"}, "range_of_λ_among_the_hybrids_as_percent_of_its_mean": 7}, "atoms_in_HSE06": {"orbital_that_takes_the_carrier": "By Löwdin's projections at x = 0.5 and one k-point, which can make like atoms differ, it has 23% on Sc4 (mostly d), 22% on Sc1 (mostly d), 18% on Sc2 (mostly d) and 16% on Sc3 (mostly d), and 1% on the half of the atoms that is furthest from the defect.", "bonds_and_near_distances_that_change_most_Å_from_+1_to_0": ["Sc4–Sc1 3.979 → 3.791", "Sc2–Sc1 3.947 → 3.768", "Sc1–Sc3 3.431 → 3.290", "Sc1–O7 2.058 → 2.158", "Sc2–O9 2.011 → 2.098", "Sc4–O6 2.034 → 2.116", "O8–Sc3 2.002 → 2.072", "Sc6–O5 2.212 → 2.155", "O2–Sc5 2.171 → 2.125"], "shortest_distances_between_a_vacancy's_neighbours_Å": ["Sc–Sc 3.40 → 3.28 (3.24 in the perfect crystal)", "Sc–Sc 3.43 → 3.29 (3.26 in the perfect crystal)", "Sc–Sc 3.44 → 3.31 (3.26 in the perfect crystal)", "Sc–Sc 3.45 → 3.31 (3.24 in the perfect crystal)", "Sc–Sc 3.95 → 3.77 (3.73 in the perfect crystal)", "Sc–Sc 3.98 → 3.79 (3.75 in the perfect crystal)"], "columns": "atom | place at x = 0, in Å from the defect's middle | move to x = 1, in Å | moments at x = 0 and 1, in μB | Bader charges likewise", "nearest_atoms": ["Sc1 | 1.12 -1.59 0.99 | -0.05 0.07 -0.05 | 0.20 0.00 | 2.02 1.94", "Sc2 | -1.48 1.37 0.99 | 0.07 -0.06 -0.03 | 0.18 0.00 | 2.05 1.98", "Sc3 | -1.46 -1.21 -1.23 | 0.05 0.04 0.04 | 0.16 0.00 | 2.06 1.99", "Sc4 | 0.76 1.38 -1.63 | -0.02 -0.07 0.07 | 0.20 0.00 | 2.04 1.92", "O1 | -0.09 -2.57 -0.45 | 0.00 -0.07 0.00 | 0.02 0.00 | -1.46 -1.45", "O2 | -0.42 -0.07 -2.61 | -0.02 -0.01 -0.06 | 0.02 0.00 | -1.46 -1.45", "O3 | -0.45 2.58 -0.36 | 0.00 0.05 0.01 | 0.02 0.00 | -1.46 -1.45", "O4 | -2.62 0.34 -0.44 | -0.03 0.01 0.00 | 0.02 0.00 | -1.45 -1.45", "O5 | 2.09 -0.01 1.84 | 0.04 0.00 0.04 | 0.03 0.00 | -1.45 -1.45", "O6 | 0.00 2.60 -3.07 | -0.01 -0.01 0.01 | 0.01 0.00 | -1.42 -1.43", "O7 | 2.24 -2.70 2.33 | 0.00 0.01 0.00 | 0.01 0.00 | -1.41 -1.43", "O8 | -2.35 -2.24 -2.70 | 0.01 0.00 0.01 | 0.01 0.00 | -1.42 -1.43", "O9 | -2.80 2.59 1.89 | 0.01 0.00 0.00 | 0.01 0.00 | -1.41 -1.43", "Sc5 | -1.41 1.29 -3.99 | 0.01 0.00 0.01 | 0.00 0.00 | 2.15 2.15", "Sc6 | 3.53 -1.17 3.04 | -0.01 -0.01 0.00 | 0.00 0.00 | 2.14 2.14"], "Bader_electrons_on_no_atom_in_the_whole_cell": [0.3, 0.54]}, "curves_in_HSE06": {"columns": "x | Q in u½Å | the cell's energy in eV above its own minimum, of v_O(+1) | of v_O(0). Brackets mark a point that the curve leaves out, as one charge's electrons are changing their state there or before it, and a dash one that wasn't obtained.", "points": ["-2.07 | -3.07 | 2.581 | –", "-1.52 | -2.25 | 1.399 | (3.117)", "-0.99 | -1.48 | 0.601 | 2.093", "-0.48 | -0.71 | 0.140 | 1.199", "0.00 | 0.00 | 0.000 | 0.559", "0.25 | 0.37 | 0.038 | 0.318", "0.50 | 0.74 | 0.151 | 0.142", "0.75 | 1.11 | 0.339 | 0.036", "1.00 | 1.48 | 0.603 | 0.000", "1.49 | 2.22 | 1.345 | 0.143", "2.01 | 2.98 | 2.430 | 0.604", "2.53 | 3.75 | 3.851 | 1.405", "3.07 | 4.55 | 5.674 | 2.605"]}, "host_crystal": {"primitive_cell_Å": ["4.9169 4.9169 4.9169", "4.9169 -4.9169 -4.9169", "-4.9169 4.9169 -4.9169"], "supercell_matrix": [[1, 2, 1], [-2, -1, -1], [-1, 0, 1]], "nearest_image_Å": 13.9, "means_over_directions_in_r²SCAN": {"optical_permittivity": 4.26, "static_permittivity": 15.6, "mean_longitudinal_optical_phonon_meV": 87}, "masses_of_one_band_and_valley_in_HSE06": {"electron": {"density_of_states": 1.1, "harmonic_mean": 1.1}, "hole": {"density_of_states": 6.8, "harmonic_mean": 1.6}}}, "run_times": ["HSE06 relaxation and search for lower electronic states in our DFT code, 3 runs (159 atoms): 25 to 33 s each on one H100.", "HSE06 in our DFT code: both charges' relaxations, the points of both curves, and the searches for lower electronic states (159 atoms): 189 s on one H100.", "HSE06 relaxation of the perfect supercell, and band edges in the primitive cell, in our DFT code (160 atoms): 14 s on one H100.", "HSE06 electron–phonon couplings with the band edges in our DFT code (159 atoms): 147 s on one H100.", "DD-r²SCAN in our DFT code: both charges' relaxations, the points of both curves, and the searches for lower electronic states (159 atoms): 261 s on one H100.", "DD-r²SCAN relaxation of the perfect supercell, and band edges in the primitive cell, in our DFT code (160 atoms): 17 s on one H100.", "HISS in our DFT code: both charges' relaxations, the points of both curves, and the searches for lower electronic states (159 atoms): 238 s on one H100.", "HISS relaxation of the perfect supercell, and band edges in the primitive cell, in our DFT code (160 atoms): 27 s on one H100.", "r²SCAN in our DFT code: both charges' relaxations, the points of both curves, and the searches for lower electronic states (159 atoms): 1,484 s on 32 vCPUs (AMD EPYC 9755).", "r²SCAN relaxation of the perfect supercell, and band edges in the primitive cell, in our DFT code (160 atoms): 42 s on 32 vCPUs (AMD EPYC)."]}